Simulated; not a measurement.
{"formula": "La8Sn2Si", "space_group": "C2/m", "property": "plasma frequency and Fermi velocity", "method": {"name": "r²SCAN", "program": "The DFT code and BoltzTraP2 26.3.1", "known_error": "In our tests on 28 metals, its plasma frequencies missed the measured ones by 13% in the median and were mostly too high, most of all in the magnets Fe and FeSn, at 1.7 and 2.6 times the measured."}, "notes": ["BoltzTraP2 interpolated the bands from 3852 irreducible k-points. The sums over the Fermi surface are at 300 K, without spin–orbit coupling. The plasma frequency is Drude's, unscreened. All electrons are taken to have one mean free path λ, which isn't calculated. Correlations that make electrons heavier are left out.", "These are the figures of the magnetic order that is given, and can change much with that order."], "caution": "The crystal's structure or ground state is in some doubt; see the notes after the results.", "values": {"plasma_frequency_eV": 2.01, "rms_fermi_velocity_1e5_m_per_s": 2.22, "resistivity_times_mean_free_path_1e-16_ohm_m2": 29.2, "lowest_plasma_frequency_eV": 1.89, "highest_plasma_frequency_eV": 2.23, "resistivity_times_mean_free_path_along_best_axis_1e-16_ohm_m2": 24.3, "resistivity_times_mean_free_path_along_worst_axis_1e-16_ohm_m2": 33.9, "spin_polarisation_of_current_percent": 3}, "structure": {"cell": {"a": 19.74, "b": 5.37, "c": 7.028, "beta": 108.18}, "sites": [["La", "4i", 0.0846, 0, 0.4586], ["La", "4i", 0.1523, 0, 0.9946], ["La", "4i", 0.2789, 0, 0.6957], ["La", "4i", 0.4999, 0, 0.2289], ["Sn", "4i", 0.3313, 0, 0.2727], ["Si", "2a", 0, 0, 0]], "relaxed_in": "r²SCAN", "starting_structure": "a calculated one from the Alexandria database"}, "ground_state": {"method": "r²SCAN", "program": "dft", "energy_above_hull_meV_per_atom": 76, "magnetic_order": "ferromagnetic", "kind_of_order_is_decided_in_this_method": false}, "notes_on_the_results": {"notes": ["The plasma frequency is 2.23 eV at 20° from c, 1.90 along b and 1.89 at 20° from the normal to the bc plane, with a root mean square of 2.01.", "The resistivity times λ is 24.3 × 10⁻¹⁶ Ω m² at 23° from c, 31.3 along b and 33.9 at 20° from [101], with a harmonic mean of 29.2.", "The mean plasma frequency is 1.45 eV for the majority spin and 1.40 eV for the minority spin, which add in squares. In these sums the two spins have 0.56 and 0.46 states per eV and atom, with root-mean-square velocities of 2.15 and 2.29 × 10⁵ m/s. With one relaxation time, the current's spin polarisation is 3%, in favour of the majority spin.", "The remaining notes are on the crystal's structure and ground state.", "The magnetic order is undecided, since the lowest states are too close to rank with confidence. DFT often gives a metal weak moments that the real one lacks, so this one's may not be real."]}, "run_times": {"this_property": ["r²SCAN single point with band energies, 14 runs (11 atoms, 280 k-points, spin-polarised): from 63 s (bands at 468 k-points) to 4.5 min (bands at 770 k-points) on 16 vCPUs, summing to 34 min.", "BoltzTraP2, band interpolation and Boltzmann transport, 4 runs (11 atoms): from 3 s (17 bands, 70 irreducible k-points) to 10 s (18 bands, 1,332 irreducible k-points) on 4 vCPUs (AMD EPYC), summing to 19 s.", "BoltzTraP2, band interpolation and Boltzmann transport (11 atoms, 18 bands, 3,852 irreducible k-points): 27 s on 32 vCPUs (AMD EPYC).", "Together these used 9.4 vCPU-hours."]}}